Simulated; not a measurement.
{"formula": "Ba3Pd4Zn7", "space_group": "C2/m", "property": "orbital make-up of the electronic states", "method": {"name": "r²SCAN, with Löwdin's projections of the states", "program": "our DFT code", "known_error": "In our tests on 61 crystals, our DFT code and VASP agreed within 0.05 eV on a centre and 1 point on a share nine times in ten, but another choice of orbitals often changes a share by 10 to 60% of itself, and typically moves a centre by 0.1 eV, or by 0.3 for an early metal's d and 0.7 for a metal's p."}, "notes": ["Our DFT code projects the states on free atoms' orbitals, made orthogonal by Löwdin's method, and our own script averages over energy, so counts and shares are approximate.", "A shell's centre is the mean energy of the middle 80% of its filled states, over all its element's atoms, and its marks are the means around their 10% and 90% points. Its count includes its share of the bonds, so a formally empty shell has one too.", "In our tests against measurement (in arXiv:1505.05245 and arXiv:2007.11150), r²SCAN put the d states of Zn and Cd 1.6 to 3.2 eV too high.", "Energies are from the Fermi level, and states are counted down to −12 eV, or −17 for Ba 5p and Zn 3d. A shell may have gaps between its marks, so its centre is a mean and needn't be a level. Weight in a distant band can pull a mark far out, and the centre too.", "Densities of states are of both spins, and are converged to about 5%, except beside narrow peaks and in dips. Those at the Fermi level are averaged over about 0.1 eV, so beside a steep edge they take in its tail.", "The empty d shell of Ba is projected on for the shares, and not for the counts.", "The d shell of Ba is wide enough to take in part of the neighbours' states, so its weight at the Fermi level can be too high.", "These states are calculated without spin–orbit coupling, which would split Ba 5p."], "caution": "Some of these results are doubtful; see the notes after them.", "structure": {"cell": {"a": 16.588, "b": 4.442, "c": 10.756, "beta": 128.94}, "sites": [["Ba", "2a", 0, 0, 0], ["Ba", "4i", 0.2968, 0, 0.307], ["Pd", "4i", 0.1023, 0, 0.8072], ["Pd", "4i", 0.3121, 0, 0.6131], ["Zn", "2c", 0, 0, 0.5], ["Zn", "4i", 0.1083, 0, 0.3869], ["Zn", "4i", 0.3039, 0, 0.0133], ["Zn", "4i", 0.4966, 0, 0.2625]], "relaxed_in": "r²SCAN", "starting_structure": "a calculated one from the Alexandria database"}, "values": {"filled_shells": {"Ba 5p": {"electrons_per_atom": 6.0, "centre_eV": -14.03, "lower_mark_eV": -14.6, "upper_mark_eV": -13.6}, "Pd 4d": {"electrons_per_atom": 9.6, "centre_eV": -3.11, "lower_mark_eV": -4.5, "upper_mark_eV": -2.1}, "Zn 3d": {"electrons_per_atom": 10.0, "centre_eV": -7.5, "lower_mark_eV": -7.9, "upper_mark_eV": -7.1}}, "states_at_the_fermi_level_per_eV_per_atom": 0.42, "mean_states_per_eV_per_atom_in_ranges_from_the_fermi_level": {"−1.5 to 0 eV": 0.37, "−0.3 to 0 eV": 0.4, "0 to 0.3 eV": 0.48, "0 to 1.5 eV": 0.55}, "shares_at_the_fermi_level_percent": {"Ba 5d": 34, "Pd 4d": 10, "Zn 3d": 1, "the rest": 56}, "states_at_the_fermi_level_per_eV_per_atom_of_its_element": {"Ba 5d": 0.65, "Pd 4d": 0.15, "Zn 3d": 0.006}}, "ground_state": {"method": "r²SCAN", "program": "our DFT code", "energy_above_hull_meV_per_atom": 46, "magnetic_order": "none"}, "notes_on_the_results": {"notes": ["Within 1.5 eV of the Fermi level the density of states, per eV and atom and averaged over about 0.1 eV, is highest (0.66) at +0.65 eV. Within 1.5 eV of the Fermi level it is lowest (0.30) at −0.90 eV.", "The rest of the states lies in shells that aren't named, such as most elements' outer s, or in no orbital, as between the atoms. At the Fermi level it is so large that the named shells are a poor description. Most metals' empty p shells aren't projected on, so their neighbours' counts and shares take in part of that weight."]}, "run_times": {"this_property": ["Our DFT code, r²SCAN single point with density of states, 2 runs (14 atoms, 9×9×9 k-mesh, 16×16×16 k-mesh for the density of states): 5.3 to 5.6 min each on 16 vCPUs (AMD EPYC).", "Of these, the runs added for the analysis of the shells (methods run: r²SCAN) used 85 vCPU-minutes.", "Of these, the runs added for the analysis of the Fermi level (methods run: r²SCAN) used 89 vCPU-minutes.", "A calculation may also rest on runs that weren't added for it."]}}